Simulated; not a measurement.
{"formula": "Mg4NiAu2", "space_group": "R-3m", "property": "plasma frequency and Fermi velocity", "method": {"name": "r²SCAN", "program": "The DFT code and BoltzTraP2 26.3.1", "known_error": "In our tests on 28 metals, its plasma frequencies missed the measured ones by 13% in the median and were mostly too high, most of all in the magnets Fe and FeSn, at 1.7 and 2.6 times the measured."}, "notes": ["BoltzTraP2 interpolated the bands from 1248 irreducible k-points. The sums over the Fermi surface are at 300 K, without spin–orbit coupling. The plasma frequency is Drude's, unscreened. All electrons are taken to have one mean free path λ, which isn't calculated. Correlations that make electrons heavier are left out."], "structure": {"cell": {"a": 4.473, "c": 21.796}, "sites": [["Mg", "6c", 0, 0, 0.1262], ["Mg", "6c", 0, 0, 0.3767], ["Ni", "3a", 0, 0, 0], ["Au", "6c", 0, 0, 0.2533]], "relaxed_in": "r²SCAN", "starting_structure": "a calculated one from the Alexandria database"}, "values": {"plasma_frequency_eV": 5.2, "rms_fermi_velocity_1e5_m_per_s": 7.52, "resistivity_times_mean_free_path_1e-16_ohm_m2": 14.5, "lowest_plasma_frequency_eV": 4.38, "highest_plasma_frequency_eV": 5.56, "resistivity_times_mean_free_path_along_best_axis_1e-16_ohm_m2": 12.8, "resistivity_times_mean_free_path_along_worst_axis_1e-16_ohm_m2": 19.4}, "ground_state": {"method": "r²SCAN", "program": "dft", "energy_above_hull_meV_per_atom": 31, "magnetic_order": "none"}, "notes_on_the_results": {"notes": ["The plasma frequency is 5.56 eV in the ab plane and 4.38 along c, with a root mean square of 5.20. On their own k-mesh, these sums have 0.33 states per eV and atom at the Fermi level.", "The resistivity times λ is 12.8 × 10⁻¹⁶ Ω m² in the ab plane and 19.4 along c, with a harmonic mean of 14.5."]}, "run_times": {"this_property": ["r²SCAN single point with band energies, 2 runs (7 atoms, 392 k-points): 15 s (bands at 88 k-points) and 20 s (bands at 169 k-points) on 4 vCPUs (AMD EPYC).", "r²SCAN single point with band energies, 5 runs (7 atoms, 392 k-points): from 8 s (bands at 320 k-points) to 14 s (bands at 1,248 k-points) on 16 vCPUs (AMD EPYC), summing to 52 s.", "BoltzTraP2, band interpolation and Boltzmann transport, 4 runs (7 atoms): from 13 s (4 bands, 169 irreducible k-points) to 16 s (5 bands, 1,248 irreducible k-points) on 4 vCPUs (AMD EPYC), summing to 57 s.", "Together these used 20 vCPU-minutes."]}}